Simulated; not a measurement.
{"formula": "Mg4Ir2In5", "space_group": "P2/m", "property": "relaxed structure and formation energy", "method": {"name": "r²SCAN", "program": "dft", "known_error": "On alloys and other crystals with few anions or none in our tests, it missed measured formation enthalpies by 0.05 eV per atom and volumes by 1.5% on average. Its competing phases and elements may have used any of our builds. Put on one zero, their energies agreed within 0.13 meV per atom in nine of ten, but about one magnetic run in fifty ended in another state."}, "notes": ["A learned potential took the relaxation's first steps, and DFT finished it. No distortion of lower symmetry was looked for, except any that an order of spins or orbitals brings, so the crystal may be unstable against one.", "The values with spin–orbit coupling rest on a further run, with no atom moved. All the others leave it out.", "The hull is built from a list of measured and predicted phases of these elements, in the same method. Most of those were relaxed by a learned potential and then loosely by DFT, which in a few left the potential's cell as it was.", "In our tests the cohesive energies of 22 transition metals missed by 0.4 eV per atom on average, and a compound carries its elements' errors in proportion.", "The states at the Fermi level are averaged over about 0.1 eV.", "A label such as Mg1 counts that element's sites, in the structure's order.", "The formation energy is relative to hcp Mg, fcc Ir and tetragonal In.", "Our list of phases has no other structure of this formula, so none was compared."], "structure": {"cell": {"a": 7.599, "b": 3.123, "c": 9.639, "beta": 92.2}, "sites": [["Mg", "2m", 0.3054, 0, 0.1427], ["Mg", "2m", 0.3096, 0, 0.5601], ["Ir", "2n", 0.4162, 0.5, 0.3523], ["In", "1b", 0, 0.5, 0], ["In", "2n", 0.052, 0.5, 0.3388], ["In", "2n", 0.345, 0.5, 0.8487]], "relaxed_in": "r²SCAN", "before_relaxation": {"source": "a calculated one from the Alexandria database", "space_group": "P2/m", "cell": {"a": 7.636, "b": 3.159, "c": 9.745, "beta": 92.2}, "sites": [["Mg", "2m", 0.3061, 0, 0.143], ["Mg", "2m", 0.3102, 0, 0.5598], ["Ir", "2n", 0.4157, 0.5, 0.3522], ["In", "1b", 0, 0.5, 0], ["In", "2n", 0.0504, 0.5, 0.3378], ["In", "2n", 0.342, 0.5, 0.8479]]}}, "values": {"formation_energy_eV_per_atom": -0.224, "energy_above_hull_meV_per_atom": 71, "cohesive_energy_eV_per_atom": 3.23, "band_gap_eV": 0.0, "states_at_fermi_level_per_eV_per_atom": 0.38, "unenhanced_sommerfeld_coefficient_mJ_per_K2_per_mol_of_atoms": 0.88, "density_g_per_cm3": 7.67, "volume_Å3_per_atom": 20.78, "magnetic_order": "none", "formation_energy_with_spin_orbit_eV_per_atom": -0.216, "band_gap_with_spin_orbit_eV": 0.0, "states_at_fermi_level_with_spin_orbit_per_eV_per_atom": 0.38, "dimensions_of_bonding": 3, "is_polar": false, "nearest_neighbours_Å": {"Mg–Ir": 2.66, "Ir–In": 2.71, "In–In": 3.05}, "neighbours": {"Mg1": "2 Ir at 2.66 Å (72° apart), 8 In (4 at 3.08, 2 at 3.16 and 2 at 3.26 Å) and 2 Mg at 3.12 Å", "Mg2": "4 Ir (2 at 2.69 and 2 at 2.71 Å), 3 Mg (2 at 3.12 and 1 at 3.16 Å) and 6 In (2 at 3.19, 2 at 3.24 and 2 at 3.34 Å)", "Ir": "6 Mg (2 at 2.66, 2 at 2.69 and 2 at 2.71 Å), 2 In at 2.71 and 2.77 Å and 3 Ir (1 at 3.07 and 2 at 3.12 Å)", "In1": "6 In (2 at 3.05, 2 at 3.12 and 2 at 3.27 Å) and 4 Mg at 3.08 Å", "In2": "1 Ir at 2.77 Å, 5 In at 3.12 to 3.46 Å and 6 Mg (2 at 3.16, 2 at 3.24 and 2 at 3.34 Å)", "In3": "1 Ir at 2.71 Å, 4 In (1 at 3.05, 2 at 3.12 and 1 at 3.46 Å) and 6 Mg (2 at 3.08, 2 at 3.19 and 2 at 3.26 Å)"}, "lowest_mixture_of_other_formulas": [{"formula": "Mg2IrIn", "space_group": "P6_3/mmc", "share_of_atoms": 0.455, "formation_energy_eV_per_atom": -0.379, "structure_is_from": "OQMD"}, {"formula": "MgIrIn4", "space_group": "I4/mcm", "share_of_atoms": 0.409, "formation_energy_eV_per_atom": -0.254, "structure_is_from": "OQMD"}, {"formula": "MgIn", "space_group": "P4/mmm", "share_of_atoms": 0.136, "formation_energy_eV_per_atom": -0.136, "structure_is_from": "the Materials Project"}], "energy_above_that_mixture_meV_per_atom": 71}, "notes_on_the_results": {"notes": ["No lower state came from starting with parallel or opposed spins."]}, "run_times": {"relaxation_and_ground_state": ["The learned potential PET-MAD, first guess at the structure, which DFT may not use (11 atoms): 13 s on 4 vCPUs (AMD EPYC).", "r²SCAN single point, 3 runs (11 atoms): from 9 s (144 k-points, light settings) to 21 s (48 k-points, spin-polarised) on 4 vCPUs (AMD EPYC), summing to 45 s.", "r²SCAN single point, 8 runs: from 8 s (11 atoms, 144 k-points, spin-polarised, light settings) to 13 s (22 atoms, 72 k-points, spin-polarised, light settings) on 16 vCPUs (AMD EPYC), summing to 86 s.", "r²SCAN relaxation, 2 runs (11 atoms, 6 steps): 14 s (168 k-points) and 27 s (400 k-points) on 16 vCPUs (AMD EPYC).", "r²SCAN single point with band energies (11 atoms, 192 k-points, bands at 284 k-points): 10 s on 16 vCPUs (AMD EPYC).", "r²SCAN single point with density of states (11 atoms, 108 k-points, 864-point k-mesh for the density of states): 13 s on 16 vCPUs (AMD EPYC).", "r²SCAN+SOC single point with density of states (11 atoms, 108 k-points, 864-point k-mesh for the density of states): 55 s on 16 vCPUs (AMD EPYC).", "Together these used 59 vCPU-minutes."]}}